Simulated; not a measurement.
{"formula": "HgO", "space_group": "I4/mmm", "property": "optical response and colour of a metal", "method": {"name": "r²SCAN", "program": "dft", "known_error": "In our tests on 21 metals, its reflectance near 633 nm missed the measured one by 4 percentage points in the median, but by 19 to 28 in copper, TiN and AuAl₂, and in an earlier test by 38 in VN."}, "notes": ["The spectrum is that of independent particles, without local fields or spin–orbit coupling. The free electrons' damping isn't calculated, but taken as 0.1 eV. The transitions between bands are smeared by 0.1 eV, and their lifetimes, which would smooth peaks and dips, are left out.", "A reflectance is a flat surface's at normal incidence, and the colour is that of its mirror reflection in daylight. They and ε are means over polarisations. The film is free-standing and has that mean ε, and the sunlight is AM1.5G. The sphere is far smaller than the wavelength, and a value for a range is a mean over photon energy.", "The lowest plasmon is taken as the first energy at which ε₁ rises through zero with an ε₂ under 2, or under 5 if that zero is sharp. The strongest peak of energy loss can lie far higher."], "values": {"unscreened_plasma_energy_of_free_electrons_eV": 2.62, "least_unscreened_plasma_energy_over_polarisations_eV": 2.06, "polarisation_of_plasmon_and_onset": "across c", "lowest_plasmon_eV": 0.92, "interband_onset_eV": null, "width_of_clear_window_above_plasmon_eV": 0.48, "reflectance_percent": {"450 nm": 26, "550 nm": 29, "633 nm": 29, "650 nm": 29}, "permittivity_at_633_nm": {"ε1": 8.1, "ε2": 6.0}, "interband_ε2": {"0.5 eV": 0.38, "0.75 eV": 0.1, "1 eV": 0.04, "1.25 eV": 0.06, "1.5 eV": 2.7, "2 eV": 6.0, "3 eV": 5.1, "5 eV": 8.0}, "colour_CIELAB": {"L*": 60, "a*": 0, "b*": 4, "C*": 4}, "sunlight_absorbed_by_an_opaque_piece_percent": 71, "daylight_through_a_10_nm_film_percent": 53, "width_of_hyperbolic_range_eV": 0.11, "absorption_of_a_small_sphere_in_water_um2_per_um3": {"400 to 700 nm": 11, "700 to 1350 nm": 2.4}, "mean_interband_ε2_from_800_to_2500_nm": 0.46}, "structure": {"cell": {"a": 3.392, "c": 4.985}, "sites": [["Hg", "2a", 0, 0, 0], ["O", "2b", 0, 0, 0.5]], "relaxed_in": "r²SCAN", "starting_structure": "a calculated one from the Open Quantum Materials Database"}, "ground_state": {"method": "r²SCAN", "program": "dft", "energy_above_hull_meV_per_atom": 163, "magnetic_order": "none"}, "notes_on_the_results": {"notes": ["The free electrons' plasma energy is 2.62 eV (2.9 across c and 2.1 along c). The plasmon is given for light polarised across c, where the crystal conducts best. With the transitions between bands, the lowest plasmon lies at 0.92 eV, where that polarisation's ε₁ rises through zero and ε₂, with the free electrons' part, is 1.1. By axis, the lowest plasmons are: 0.92 eV across c and 0.70 eV along c.", "Up to 8 eV, the mean ε₂ of the transitions between bands has local peaks of 6.2 at 2.2 eV, 14 at 4.6 eV and 4.7 at 5.9 eV. For light polarised across c, the ε₂ of the transitions between bands is already over 1 at 0.3 eV, the lowest energy that is looked at, so no onset is given. But it falls under 1 higher up. Counting only energies below 5 eV, it stays there longest from 0.43 eV, and that stretch ends at 1.39 eV. It stays under 1 from the plasmon up to 1.39 eV, which is a clear window of 0.48 eV.", "At 633 nm, depending on the polarisation, it reflects 30% across c and 28% along c, a contrast of 2 points.", "Between 0.5 and 5 eV, a small sphere of it in water absorbs with its most prominent peak at 0.80 eV, where its cross-section for each volume is 34 μm² per μm³ and ε is −3.3 + 1.7i for the polarisation that absorbs most. By 5 eV that cross-section has risen further, to 67. The sphere's plasmon needs ε₁ near −3.5 and a small ε₂.", "From 0.75 eV to 0.86 eV the crystal is hyperbolic: ε₁ is negative for one polarisation and positive for another, and in both larger in size than ε₂. The loss matters least at 0.79 eV, where ε is −3.7 + 1.8i across c and 2.0 + 0.85i along c. Its lower end is set by the positive ε₁, where ε is 0.97 + 1.0i along c. Its upper end is set by the negative ε₁, where ε is −1.2 + 1.3i across c.", "The remaining notes are on the crystal's structure and ground state.", "The crystal lies 163 meV per atom above another structure of this formula, a measured one (COD 9012530) in space group Pnma."]}, "run_times": {"this_property": ["r²SCAN single point with independent-particle optics (2 atoms, 2,000 k-points, 10 empty bands): 1.8 min on 4 vCPUs (AMD EPYC)."]}}